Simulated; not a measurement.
{"material": "amorphous SiO₂/largely crystalline HfO₂ with an oxide layer of 50% Gd and 50% La", "family": "dipole layers between amorphous silica and largely crystalline hafnia", "design": {"dopant": "La", "codopant": "Gd", "share": 50}, "added_cations_1e14_per_cm2": {"Gd": 3.63, "La": 3.63}, "method": "Learned potentials made this structure. NEP89 quenched the two films, and PET-MAD relaxed them, and then, with every mass set to 25 u, melted the middle of the stack at 5000 K, held it at 3200 K for 4.5 ps, cooled it to 1400 K in 9 ps and then to 100 K, and relaxed it. r²SCAN in VASP at 420 eV (PAW, Γ point, dipole correction) then relaxed it for up to 12 steps, towards 0.12 eV/Å. Atoms tagged 0 stayed where the potentials put them, and those tagged 2 moved as one body. A threshold shift is the vacuum step of a blank, which is the same stack with a layer of HfO₂, less this stack's. The learned potential is poor for open 4f shells, so it melted Y in place of Gd, and only the DFT relaxation tells the two apart. There Gd is trivalent, with its 4f electrons held in the core, so their levels are left out of the gap. Our DFT code has no PAW file of Eu, Gd or Yb with 4f in the core, so VASP calculated these cells. The undoped ones are our DFT code's.", "check_against_measurements": "This method missed its check: for six elements, differences between mean shifts were 0.32 V off, where 0.25 was allowed and predicting no change gives 0.44. That supports a large change's direction, and not its size. The other quantities are unchecked. Measured with Gd alone, in other stacks: about −0.35 V from a cap of unknown dose, though +0.11 V without the gate's silicon overlayer (Caraveo-Frescas et al., Applied Physics Letters, 2012).", "limits": "There is no silicon channel, gate metal or fixed charge, and the layer was put at the interface by hand. The potentials have no explicit long-range electrostatics. PET-MAD's energies favour large dipoles more than r²SCAN's do, so it probably exaggerates differences between layers. The slab's free faces can set its gap. The melt's height is fixed by an assumed volume for each oxide, which the added thickness mostly repeats.", "note": "This is one small glass. Its step scatters from glass to glass by 0.6 to 1.2 V, depending on the layer, so only the mean of many is a prediction. A state's shares are of its weight inside VASP's PAW spheres, and another division would give other shares.", "zero_of_the_shifts": "The blank only adds HfO₂ to HfO₂, which should shift nothing, yet its vacuum step lies 0.26 ± 0.05 V from that of the stack with no layer, for an unknown cause. So the zero of these shifts is unsure by about that much, and those from the blank were mostly more negative than the measured ones.", "threshold_shift_of_all_cells_V": {"mean": -0.617, "standard_error": 0.077, "cells": 128, "mean_from_the_stack_with_no_layer": -0.352}, "r2SCAN": {"vacuum_step_hafnia_less_silica_eV": -0.405, "slab_gap_eV": 4.246, "highest_filled_state_shares": {"O": 0.91, "Si": 0.0, "Hf": 0.06, "Gd": 0.01, "La": 0.02}, "lowest_empty_state_shares": {"O": 0.13, "Si": 0.0, "Hf": 0.78, "Gd": 0.07, "La": 0.02}, "threshold_shift_V": -0.049, "largest_force_left_eV_per_angstrom": 0.485, "dopants": {"Gd": {"effective_coordination_number": 5.7, "oxygen_bond_angstrom": 2.312, "share_of_its_oxygens_on_Si": 0.41, "share_of_its_oxygens_on_Hf": 0.64}, "La": {"effective_coordination_number": 5.56, "oxygen_bond_angstrom": 2.429, "share_of_its_oxygens_on_Si": 0.55, "share_of_its_oxygens_on_Hf": 0.5}}, "Si_O_Si_bridges": 41, "oxygens_on_one_Si": 14, "O_O_bonds": 0}, "structure_from_the_learned_potentials": {"cell_angstrom": [10.5, 10.5, 29.0], "elements": "O O Si Si Si O O O Si O O Si O O Si O Si O Si Si O O O O O Si O Si O O O O Si O Si Si O O Si O O O O Si O O O O O O Si O O Si O O O O O O Si O Si O Si Si O O O Si Si O O O O O O O Hf O O Hf O Hf O Hf Hf O Hf O Hf Hf O O Hf O O O Hf O O O O O O Hf O O Hf O O Hf O O Hf O Hf O Hf O Hf Hf Hf O Hf O Hf O O O Hf O O O O O O O O O Hf O O Hf O O Gd O O O Gd La O O La Gd O La La Gd O O O O", "tags": "11100011100110011011101000011110000000100010011110101111001111101011100022111121112122111221121122212221122111211111211112212211121212112211111211111111111111111111", "positions_angstrom": [[5.742, 0.372, 10.892], [9.397, 0.638, 10.786], [1.194, 5.658, 11.366], [5.177, 0.056, 6.854], [10.236, 8.836, 7.24], [8.065, 0.122, 8.553], [6.123, 9.693, 13.011], [3.139, 0.743, 12.463], [5.396, 9.378, 11.597], [1.141, 4.42, 7.633], [4.697, 5.555, 5.673], [10.294, 1.954, 11.351], [3.038, 7.0, 14.57], [2.021, 5.082, 5.268], [1.091, 3.98, 6.067], [2.178, 8.584, 16.657], [3.454, 6.08, 13.274], [6.965, 6.523, 6.816], [9.07, 9.973, 9.708], [4.816, 4.169, 9.339], [1.292, 6.072, 9.728], [5.476, 10.496, 8.417], [7.954, 6.844, 9.18], [4.266, 1.364, 6.455], [8.49, 2.088, 6.824], [3.159, 6.142, 5.799], [2.283, 10.496, 5.483], [5.093, 1.116, 9.584], [1.365, 4.103, 11.671], [3.231, 4.395, 9.097], [5.233, 5.133, 10.563], [9.384, 10.019, 6.444], [2.674, 8.983, 5.997], [4.204, 9.258, 6.574], [2.622, 1.268, 6.467], [8.585, 3.684, 6.48], [8.774, 4.814, 7.661], [2.877, 6.382, 7.386], [2.07, 0.964, 9.629], [6.706, 0.15, 6.247], [2.934, 7.616, 5.115], [1.292, 8.655, 6.828], [6.074, 6.476, 18.442], [8.154, 0.487, 6.975], [1.854, 2.555, 5.888], [8.524, 8.809, 10.76], [3.573, 1.462, 9.944], [3.874, 8.938, 11.7], [7.918, 9.11, 20.229], [9.471, 7.399, 7.047], [7.182, 9.563, 14.291], [7.084, 4.106, 5.889], [6.055, 8.259, 10.62], [2.519, 9.853, 11.95], [5.589, 2.678, 9.532], [5.046, 6.256, 12.906], [10.009, 3.853, 5.634], [5.543, 4.683, 8.037], [1.371, 9.156, 12.805], [10.316, 6.187, 12.077], [7.504, 7.549, 10.54], [7.01, 4.84, 14.826], [3.322, 8.306, 15.503], [2.164, 1.002, 8.027], [6.043, 5.416, 11.927], [2.068, 5.464, 8.449], [9.142, 3.062, 11.551], [1.9, 10.064, 10.402], [5.418, 2.104, 16.855], [8.352, 6.4, 7.679], [6.032, 5.204, 6.563], [10.206, 9.215, 8.82], [9.659, 3.308, 22.24], [2.153, 10.168, 21.622], [7.329, 1.178, 19.341], [4.746, 4.952, 16.673], [3.007, 2.047, 15.068], [6.482, 10.061, 15.681], [3.595, 8.569, 22.07], [0.416, 1.655, 12.834], [8.553, 2.784, 14.354], [6.583, 7.656, 19.93], [10.237, 8.652, 23.885], [6.219, 3.722, 21.084], [2.184, 1.574, 23.546], [3.364, 1.532, 21.884], [3.803, 8.734, 18.178], [5.27, 5.687, 20.97], [4.555, 0.806, 15.402], [4.413, 3.35, 22.036], [8.97, 1.389, 22.036], [0.63, 0.084, 19.922], [0.383, 6.448, 17.756], [7.094, 4.725, 22.781], [6.307, 0.1, 20.914], [7.664, 8.039, 14.345], [10.05, 7.002, 21.999], [7.496, 7.715, 23.812], [6.221, 6.589, 22.86], [9.877, 1.733, 20.198], [10.164, 10.144, 21.745], [1.788, 3.524, 21.747], [2.264, 8.62, 23.7], [8.047, 4.12, 20.234], [0.718, 3.805, 15.649], [0.91, 6.895, 23.46], [2.007, 6.784, 21.762], [4.638, 7.984, 16.463], [4.474, 5.269, 18.583], [2.105, 1.558, 19.888], [2.176, 4.999, 23.77], [4.197, 1.951, 18.457], [8.509, 8.158, 17.441], [3.695, 9.637, 14.704], [7.017, 3.067, 15.69], [3.385, 8.338, 20.123], [9.003, 5.212, 22.001], [5.393, 3.541, 19.216], [1.316, 3.527, 19.67], [8.294, 1.72, 16.858], [8.543, 2.781, 18.721], [3.307, 5.145, 22.061], [0.795, 3.357, 23.441], [10.417, 3.394, 18.219], [8.666, 8.512, 22.406], [10.179, 1.392, 23.728], [1.503, 6.706, 19.657], [0.229, 5.188, 20.258], [0.853, 8.606, 19.326], [7.663, 10.305, 22.404], [10.012, 4.974, 16.668], [10.2, 5.183, 23.781], [4.69, 1.227, 20.22], [5.68, 8.36, 21.623], [7.734, 6.79, 21.384], [5.882, 1.93, 14.321], [4.225, 6.735, 23.122], [4.591, 10.493, 22.308], [2.825, 4.989, 20.031], [3.047, 6.724, 18.287], [10.487, 8.538, 17.311], [6.99, 1.993, 21.766], [2.823, 3.418, 18.099], [0.971, 10.242, 23.334], [10.139, 10.432, 18.128], [3.279, 4.55, 13.766], [2.424, 2.654, 12.883], [8.419, 0.022, 13.818], [10.313, 9.405, 15.528], [3.763, 0.198, 17.483], [8.8, 4.745, 13.22], [10.036, 8.162, 13.554], [0.961, 1.999, 10.191], [2.483, 6.433, 12.044], [6.773, 6.646, 16.112], [2.906, 4.052, 15.884], [7.405, 6.393, 11.709], [10.15, 1.263, 15.193], [7.27, 1.751, 12.425], [7.646, 10.186, 17.759], [8.127, 4.281, 17.227], [6.733, 4.055, 12.38], [9.526, 6.02, 15.043], [5.71, 9.281, 18.943]]}, "structure_after_r2SCAN": {"cell_angstrom": [10.5, 10.5, 29.0], "elements": "O O Si Si Si O O O Si O O Si O O Si O Si O Si Si O O O O O Si O Si O O O O Si O Si Si O O Si O O O O Si O O O O O O Si O O Si O O O O O O Si O Si O Si Si O O O Si Si O O O O O O O Hf O O Hf O Hf O Hf Hf O Hf O Hf Hf O O Hf O O O Hf O O O O O O Hf O O Hf O O Hf O O Hf O Hf O Hf O Hf Hf Hf O Hf O Hf O O O Hf O O O O O O O O O Hf O O Hf O O Gd O O O Gd La O O La Gd O La La Gd O O O O", "tags": "11100011100110011011101000011110000000100010011110101111001111101011100022111121112122111221121122212221122111211111211112212211121212112211111211111111111111111111", "positions_angstrom": [[5.83, 0.42, 10.872], [9.451, 0.69, 10.732], [1.268, 5.708, 11.328], [5.177, 0.056, 6.854], [10.236, 8.836, 7.24], [8.065, 0.122, 8.553], [6.242, 9.741, 12.984], [3.156, 0.98, 12.484], [5.473, 9.446, 11.587], [1.141, 4.42, 7.633], [4.697, 5.555, 5.673], [10.359, 2.01, 11.282], [3.028, 7.153, 14.38], [2.021, 5.082, 5.268], [1.091, 3.98, 6.067], [2.435, 8.551, 16.634], [3.577, 6.199, 13.162], [6.965, 6.523, 6.816], [9.092, 10.003, 9.704], [4.824, 4.178, 9.347], [1.281, 6.09, 9.698], [5.476, 10.496, 8.417], [7.963, 6.897, 9.157], [4.266, 1.364, 6.455], [8.49, 2.088, 6.824], [3.159, 6.142, 5.799], [2.283, 10.496, 5.483], [5.135, 1.136, 9.575], [1.358, 4.165, 11.73], [3.234, 4.408, 9.108], [5.245, 5.136, 10.572], [9.384, 10.019, 6.444], [2.674, 8.983, 5.997], [4.204, 9.258, 6.574], [2.622, 1.268, 6.467], [8.585, 3.684, 6.48], [8.774, 4.814, 7.661], [2.877, 6.382, 7.386], [2.098, 1.025, 9.633], [6.706, 0.15, 6.247], [2.934, 7.616, 5.115], [1.292, 8.655, 6.828], [6.053, 6.862, 18.246], [8.154, 0.487, 6.975], [1.854, 2.555, 5.888], [8.549, 8.854, 10.765], [3.617, 1.457, 9.914], [3.929, 9.123, 11.731], [8.508, 9.072, 20.1], [9.471, 7.399, 7.047], [7.363, 9.538, 14.186], [7.084, 4.106, 5.889], [6.082, 8.292, 10.615], [2.586, 10.052, 12.017], [5.618, 2.697, 9.514], [5.172, 6.403, 12.829], [10.009, 3.853, 5.634], [5.543, 4.683, 8.037], [1.495, 9.35, 12.945], [10.419, 6.313, 12.01], [7.539, 7.593, 10.528], [7.294, 4.867, 14.719], [3.472, 8.38, 15.373], [2.164, 1.002, 8.027], [6.118, 5.445, 11.895], [2.068, 5.464, 8.449], [9.209, 3.116, 11.474], [1.89, 10.174, 10.489], [5.918, 1.906, 16.873], [8.352, 6.4, 7.679], [6.032, 5.204, 6.563], [10.206, 9.215, 8.82], [10.183, 3.192, 22.01], [2.677, 10.052, 21.391], [8.005, 1.133, 19.346], [5.45, 4.716, 16.674], [3.47, 2.21, 15.226], [6.752, 9.977, 15.625], [4.12, 8.453, 21.839], [0.454, 1.675, 12.76], [8.748, 2.808, 14.314], [7.275, 7.642, 19.648], [10.762, 8.536, 23.654], [6.747, 3.52, 20.913], [2.708, 1.458, 23.316], [3.889, 1.416, 21.653], [4.453, 8.473, 18.004], [5.791, 5.524, 20.692], [4.859, 0.806, 15.41], [4.937, 3.234, 21.806], [9.494, 1.273, 21.805], [1.186, -0.048, 19.738], [0.76, 6.339, 17.57], [7.618, 4.609, 22.55], [6.811, -0.018, 20.787], [7.835, 8.006, 14.162], [10.574, 6.886, 21.768], [8.02, 7.599, 23.581], [6.745, 6.473, 22.629], [10.59, 1.726, 19.999], [10.688, 10.028, 21.514], [2.312, 3.408, 21.516], [2.789, 8.504, 23.47], [8.555, 4.019, 20.044], [1.102, 3.832, 15.312], [1.434, 6.779, 23.229], [2.531, 6.668, 21.531], [4.873, 7.871, 16.09], [4.974, 5.17, 18.597], [2.73, 1.432, 19.686], [2.7, 4.883, 23.539], [4.615, 1.824, 18.38], [8.737, 7.956, 17.658], [3.831, 9.768, 14.663], [7.251, 3.138, 15.708], [3.825, 8.117, 19.876], [9.527, 5.096, 21.77], [5.887, 3.432, 19.057], [1.77, 3.376, 19.488], [8.68, 1.71, 16.758], [9.096, 2.721, 18.567], [3.831, 5.029, 21.83], [1.32, 3.241, 23.21], [10.918, 3.349, 17.96], [9.19, 8.396, 22.176], [10.704, 1.276, 23.498], [1.992, 6.576, 19.429], [0.733, 5.057, 20.059], [1.232, 8.445, 19.241], [8.187, 10.189, 22.174], [10.389, 4.911, 16.457], [10.724, 5.067, 23.551], [5.316, 1.237, 20.107], [6.204, 8.244, 21.392], [8.246, 6.684, 21.149], [6.164, 1.956, 14.344], [4.75, 6.619, 22.891], [5.115, 10.377, 22.077], [3.31, 4.908, 19.868], [3.439, 6.44, 17.946], [10.799, 8.404, 17.288], [7.532, 1.896, 21.723], [3.306, 3.355, 18.012], [1.496, 10.126, 23.104], [10.554, 10.312, 18.057], [3.516, 4.69, 13.728], [2.39, 2.843, 13.166], [8.601, -0.008, 13.713], [10.307, 9.296, 15.588], [4.257, 0.018, 17.434], [8.956, 4.766, 13.113], [10.215, 8.146, 13.506], [0.984, 2.098, 10.095], [2.621, 6.458, 11.893], [7.107, 6.647, 15.985], [3.351, 4.29, 15.932], [7.48, 6.398, 11.64], [10.284, 1.166, 15.054], [7.375, 1.801, 12.408], [8.068, 10.19, 17.639], [8.547, 4.252, 17.115], [6.797, 4.08, 12.345], [9.766, 6.074, 14.986], [6.238, 9.328, 18.898]]}, "run_times": ["melt and quench of 2 cells with the learned potential PET-MAD, 64 runs (164 atoms): 2,233 to 5,214 s each on 4 vCPUs (AMD EPYC, Intel Xeon).", "r²SCAN relaxation in VASP, 128 runs (164 atoms): 1,324 to 6,794 s each on 16 vCPUs (AMD EPYC, Intel Xeon).", "HSE06 single point in VASP, 4 runs (164 atoms): 1,535 to 2,508 s each on 16 vCPUs (AMD EPYC)."]}